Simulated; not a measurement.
{"formula": "CuO", "space_group": "Cccm", "property": "relaxed structure and ground state", "method": {"name": "LAK", "program": "VASP 6.6.1", "in_general": "The crystal is relaxed with density functional theory in VASP, a plane-wave PAW code, using LAK, a meta-GGA functional, with spin. DFT starts from a learned potential's guess (PET-MAD or PET-OMat) where that lies near the starting structure, and from the starting structure too where the guess goes far. A few collinear magnetic orders are tried wherever a moment survives, and the relaxation keeps the starting symmetry unless such an order lowers it. All this is at 0 K, for perfectly ordered crystals, without zero-point energy, spin–orbit coupling, a Hubbard U or long-range dispersion forces. VASP gives the energies, forces and stresses, and our own optimiser moves the atoms and the cell, with the stress corrected for the finite cutoff."}, "values": {"volume_Å3_per_atom": 11.26, "density_g_per_cm3": 5.87, "formation_energy_eV_per_atom": -0.932, "band_gap_eV": 0.77, "least_direct_gap_eV": 1.13, "magnetic_order": "antiferromagnetic", "net_spin_moment_μB_per_formula_unit": 0.0, "largest_atomic_spin_moment_μB": 0.64}, "structure": {"cell": {"a": 4.088, "b": 4.236, "c": 5.199}, "sites": [["Cu", "4e", 0.25, 0.25, 0], ["O", "4a", 0, 0, 0.25]], "relaxed_in": "LAK", "starting_structure": "a measured one from the Crystallography Open Database", "before_relaxation": {"space_group": "C2/c", "cell": {"a": 4.684, "b": 3.423, "c": 5.129, "beta": 99.54}, "sites": [["Cu", "4c", 0.25, 0.25, 0], ["O", "4e", 0, 0.0816, 0.25]]}}, "measured": ["The calculation began from the structure of COD 7212242 (Volanti et al., CrystEngComm, 2010, doi:10.1039/b922978g)."], "notes_on_the_results": {"notes": ["Relaxed CuO: space group Cccm, 4 atoms in the primitive cell, 11.26 Å³ per atom, 5.87 g/cm³", "The crystal began in space group C2/c with 4 atoms in the primitive cell, and ended within 0.03 Å of this higher symmetry.", "Neighbours: Cu has 4 O at 1.96 Å [CuO₄ square, angles 83 to 97°]. O has 4 Cu at 1.96 Å. The shortest Cu–Cu distance is 2.94 Å.", "DFT ends in this structure both from the starting structure and from a learned potential's guess.", "Formation energy: −0.932 eV per atom, from fcc Cu (space group Fm-3m) and O₂ molecules.", "Magnetism: antiferromagnetic, with no net moment. Spins are opposed in all of the Cu–Cu pairs at 2.94 Å and in half at 3.30 Å. The moments within atomic spheres, whose radii are about 0.4 of each atom's shortest bond and so grow with it, are Cu ±0.64 μB.", "This is the lowest state found from 15 collinear starts. On the structure relaxed from parallel spins, rougher runs with fewer k-points give the states these energies in meV per Cu, by the share of pairs that are opposed: this order (all of other Cu–Cu at 2.94 Å, all of bridged Cu–Cu at 2.94 Å, half of Cu–Cu at 3.34 Å and all at 5.22 Å), −26; none of other Cu–Cu at 2.94 Å, all of bridged Cu–Cu at 2.94 Å, half of Cu–Cu at 3.34 Å and all at 5.22 Å, −23; all of other Cu–Cu at 2.94 Å, none of bridged Cu–Cu at 2.94 Å, half of Cu–Cu at 3.34 Å and all at 5.22 Å, −22; parallel, 0. With each relaxed and with the full k-points, this state lies 25 meV per Cu below parallel spins. The list leaves out further states, from −22 up. In the list, the state at 0 is a metal.", "Band gap (LAK): 0.77 eV, indirect. The least direct gap is 1.13 eV. That is in the zone of the magnetic cell, which is twice as large as the crystal's primitive cell and folds its bands."]}, "run_times": {"this_calculation": ["VASP, LAK single point, 17 runs: from 25 s (4 atoms, 300 k-points, light settings) to 2.3 min (8 atoms, 162 k-points, spin-polarised, light settings) on 4 vCPUs, summing to 22 min.", "VASP, LAK single point, 5 runs (spin-polarised, light settings): from 58 s (8 atoms, 200 k-points) to 3.0 min (16 atoms, 75 k-points) on 16 vCPUs (Intel Xeon), summing to 10 min.", "The learned potential PET-OMat, finite-difference Hessian to precondition DFT's relaxation, 8 runs: from 9 s to 10 s (both of those: 4 atoms) on 4 vCPUs (AMD EPYC), summing to 75 s.", "VASP, LAK relaxation, 6 runs (spin-polarised): from 88 s (4 atoms, 192 k-points, 3 steps) to 12 min (8 atoms, 200 k-points, 10 steps) on 16 vCPUs, summing to 35 min.", "VASP, LAK relaxation (4 atoms, 128 k-points, spin-polarised, 8 steps): 4.3 min on 4 vCPUs (AMD EPYC).", "VASP, LAK relaxation (4 atoms, 2,268 k-points, spin-polarised, 5 steps): 9.0 min on 32 vCPUs (Intel Xeon).", "VASP, LAK single point with band energies (8 atoms, 200 k-points, bands at 395 k-points, spin-polarised): 6.7 min on 16 vCPUs (Intel Xeon).", "Together these used 21 vCPU-hours."]}}